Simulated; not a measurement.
{"formula": "Sr2BiTaO6", "space_group": "P4mm", "property": "refractive index and optical absorption", "method": {"name": "r²SCAN with spin–orbit coupling, by independent particles, with the shift that would give HSE06's gap without the coupling, and without excitons, local fields or phonons", "program": "dft", "known_error": "In our tests it missed 15 measured gaps of compounds of Tl, Pb or Bi by 0.4 eV on average, mostly too low, and eight refractive indices were 4% too high."}, "notes": ["Each transition is smeared by 0.1 eV, which limits how well an onset is placed.", "The onsets share the error of HSE06's gap. In our tests on 25 oxides of early transition metals to which it gave 2 to 4 eV, HSE06 missed the measured gap, mostly an edge of absorption, by 0.4 eV on average, and was usually too wide.", "The remaining notes are on the crystal's structure and ground state.", "With spin–orbit coupling a gap in r²SCAN is usually too narrow, so it needn't be nearer the real one than the gap without."], "values": {"refractive_index_at_long_wavelengths": 2.18, "electronic_permittivity": 4.74, "refractive_index_at_589_nm": 2.42, "refractive_index_at_589_nm_by_polarisation": {"across c": 2.19, "along c": 2.83}, "birefringence_at_long_wavelengths": 0.245, "birefringence_at_589_nm": 0.64, "abbe_number": null, "onset_of_direct_absorption_at_1_per_μm_eV": 2.33, "onset_above_band_gap_eV": 0.07, "onset_of_direct_absorption_at_10_per_μm_eV": 2.48, "direct_absorption_at_589_nm_per_μm": 0, "efficiency_of_an_ideal_solar_cell_0.5_μm_thick_by_direct_absorption_percent": 15.2}, "structure": {"cell": {"a": 5.854, "c": 4.704}, "sites": [["Sr", "2c", 0.5, 0, 0], ["Bi", "1a", 0, 0, 0.4229], ["Ta", "1b", 0.5, 0.5, 0.4256], ["O", "1a", 0, 0, 0.8958], ["O", "1b", 0.5, 0.5, 0.8178], ["O", "4d", 0.2728, 0.2728, 0.3161]], "relaxed_in": "r²SCAN", "starting_structure": "a calculated one from the Alexandria database"}, "ground_state": {"method": "r²SCAN", "program": "dft", "energy_above_hull_meV_per_atom": 129, "magnetic_order": "none"}, "notes_on_the_results": {"notes": ["Every transition is moved up by 0.52 eV, which without the coupling would make the least direct gap 3.32 eV, as in HSE06. The coupling narrows r²SCAN's least direct gap by 1.00 eV, to 1.80 eV, which the shift makes 2.33 eV. It narrows r²SCAN's band gap by 0.78 eV, and the same change turns the 3.04 eV in HSE06 into 2.26 eV.", "Some polarisation reaches 1 per μm at 2.33 eV, and at 2.45 eV all of them do, a spread of 0.12 eV. By axis, it is first reached at 2.45 eV across c and 2.33 eV along c.", "Up to 9 eV, the mean ε₂, smoothed by 0.1 eV, has peaks of 3.1 at 2.7 eV, 4.5 at 6.0 eV and 5.6 at 7.3 eV.", "The mean index rises by 0.3279 from 656 to 486 nm, for an Abbe number of 4.3, which doesn't count, since the crystal absorbs at or near those wavelengths.", "Sunlight (AM1.5G) offers 9.7 mA/cm² above the band gap of 2.26 eV, of which a film 500 nm thick on a mirror, with no reflection at its front, absorbs 8.4 by direct transitions. With only the radiative loss of a perfect absorber with that gap, a film's efficiency would be 15.2%.", "Without the coupling, by the same functional and shift, absorption would reach 1 per μm at 3.32 eV, which is 0.28 eV above its band gap of 3.04 eV; the spread between polarisations would be 0.10 eV; the index at 589 nm would be 2.21; the Abbe number would be 13.8; a film's efficiency would be 1.9%.", "The remaining notes are on the crystal's structure and ground state.", "Without spin–orbit coupling, a wide gap in r²SCAN of an oxide of Bi is typically within about 10% of the measured edge of absorption."]}, "run_times": {"this_property": ["r²SCAN single point (10 atoms, 54 k-points): 7 s on 4 vCPUs (Intel Xeon).", "HSE06 single point with band energies (10 atoms, 54 k-points, bands at 6 k-points): 16 s on 16 vCPUs (Intel Xeon).", "r²SCAN+SOC single point with band energies (10 atoms, 54 k-points, with a search for the band edges over many further k-points): 11 s on 16 vCPUs (Intel Xeon).", "r²SCAN+SOC single point with independent-particle optics (10 atoms, 108 k-points, 13,500-point k-mesh for the optics, 182 bands): 11 min on 16 vCPUs (Intel Xeon).", "r²SCAN single point with independent-particle optics (10 atoms, 108 k-points, 13,500-point k-mesh for the optics, 91 bands): 2.7 min on 16 vCPUs (Intel Xeon).", "r²SCAN single point with independent-particle optics (10 atoms, 96 k-points, 48-point k-mesh for the optics, 91 bands, k·p interpolation between the k-points): 46 s on 4 vCPUs (Intel Xeon).", "Together these used 3.9 vCPU-hours."]}}